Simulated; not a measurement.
{"formula": "BiIn2Te4", "space_group": "P4/nnc", "property": "surface energy and band edges", "of": {"face": "(1 0 1)", "termination": "half a plane of Te, with half a plane of In at 0.37 Å, half a plane of Te at 0.73 Å and Te at 1.70 Å beneath it as cut"}, "method": {"name": "r²SCAN+rVV10 on a slab, with HSE06 for the band edges that are marked so", "program": "dft", "known_error": "In our tests on ten faces, ionisation energies were on average 0.4 eV off in HSE06 and 0.8 in r²SCAN, and up to 1.1 and 1.7 too low (MgO), and seven faces' affinities 0.3 and 0.4 eV off on average, and up to 0.9 and 1.2; the surface energy is untested."}, "notes": ["The cut isn't flat, but goes round some atoms.", "The cut breaks 2.9 In–Te (2.81 to 2.83 Å) and 1.4 Bi–Te (3.17 Å) bonds per nm², for the two new faces together.", "The slab is bare and stoichiometric. A learned potential (PET-OMat) chose its cut and starting positions, from which r²SCAN+rVV10 relaxed it, with its middle held. A reconstruction may have been missed.", "The remaining notes are on the crystal's structure and ground state.", "Without spin–orbit coupling, the gap in r²SCAN+rVV10 of a compound of Pb, Bi or Po can be far wider than the real one, as it is in PbTe and Bi₂Te₃.", "With spin–orbit coupling a gap in r²SCAN+rVV10 is usually too narrow, so it needn't be nearer the real one than the gap without."], "caution": "Some of these results are doubtful; see the notes after them.", "structure": {"origin_choice": 2, "cell": {"a": 8.384, "c": 14.371}, "sites": [["Bi", "4e", 0.25, 0.25, 0.1386], ["In", "4c", 0.25, 0.75, 0.75], ["In", "4d", 0.25, 0.75, 0], ["Te", "16k", 0.0588, 0.5751, 0.1258]], "relaxed_in": "r²SCAN+rVV10", "starting_structure": "a guess, made by putting other elements into another crystal's structure, and relaxing or resizing it with learned potentials", "slab": {"atoms": 84, "thickness_A": 21.7, "surface_cell": {"a": 8.38, "b": 16.64, "gamma": 90.0}}}, "values": {"surface_energy_J_per_m2": 0.37, "ionisation_energy_eV": 5.49, "electron_affinity_eV": 4.28, "ionisation_energy_hse06_eV": 5.66, "electron_affinity_hse06_eV": 4.12, "gap_at_face_eV": 1.21, "tensile_surface_stress_averaged_over_directions_N_per_m": 0.0, "outer_atoms_move_out_from_slab_middle_A": {"Te": 0.09}}, "ground_state": {"method": "r²SCAN+rVV10", "program": "dft", "energy_above_hull_meV_per_atom": 0, "magnetic_order": "none"}, "notes_on_the_results": {"notes": ["Relaxing forms new In–Te bonds of 3.12 Å in place of severed ones.", "It moves In atoms by up to 1.1 Å, so the values are of a face that has rearranged, and may no longer end as it was cut.", "The values leave out spin–orbit coupling, which takes the crystal's gap from 1.21 to 0.99 eV, and can move both band edges.", "The remaining notes are on the crystal's structure and ground state.", "The ground state's band edges weren't searched for again with spin–orbit coupling, so its gap with that may be too wide."]}, "run_times": {"this_property": ["The learned potential PET-OMat, first guess at the structure, which DFT may not use (28 atoms): 15 s on 4 vCPUs (AMD EPYC).", "The learned potential PET-OMat, screening and relaxations of candidate slabs, 4 runs: from 2.6 min (at most 128 atoms, 1 face) to 10 min (at most 128 atoms, 13 faces) on 16 vCPUs (AMD EPYC), summing to 19 min.", "r²SCAN+rVV10 relaxation in a fixed cell, 6 runs (cell with vacuum): from 41 s (56 atoms, 2 k-points, 6 steps) to 2.0 min (84 atoms, 4 k-points, 8 steps) on 16 vCPUs (AMD EPYC), summing to 7.6 min.", "r²SCAN+rVV10 single point, 9 runs (cell with vacuum): from 21 s (56 atoms, 2 k-points) to 1.8 min (84 atoms, 6 k-points) on 16 vCPUs (AMD EPYC), summing to 7.3 min.", "r²SCAN+rVV10 single point, 3 runs (28 atoms): from 14 s (18 k-points) to 25 s (20 k-points) on 4 vCPUs (AMD EPYC), summing to 60 s.", "r²SCAN+rVV10 single point with band energies, 3 runs (84 atoms, cell with vacuum): from 3.5 min (4 k-points, bands at 14 k-points) to 4.9 min (6 k-points, bands at 17 k-points) on 16 vCPUs (AMD EPYC), summing to 12 min.", "r²SCAN+rVV10 single point with band energies, 2 runs (28 atoms, bands at 1 k-point): 27 s (8 k-points) and 31 s (18 k-points) on 4 vCPUs (AMD EPYC).", "HSE06 single point with band energies (28 atoms, 8 k-points, bands at 1 k-point): 34 s on 32 vCPUs (AMD EPYC).", "HSE06 single point, 3 runs (56 atoms, 2 k-points, cell with vacuum): 2.2 to 2.8 min each on 16 vCPUs (AMD EPYC), summing to 7.5 min.", "Together these used 15 vCPU-hours.", "These runs were for 3 cuts of its faces together."]}}